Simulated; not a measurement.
{"formula": "Ni3Sn4", "space_group": "C2/m", "property": "relaxed structure and ground state", "method": {"name": "r²SCANh", "program": "dft", "in_general": "The crystal is relaxed with density functional theory in a plane-wave PAW code, using r²SCANh, a hybrid of r²SCAN with a tenth of exact exchange, with spin. DFT starts from a learned potential's guess (PET-MAD or PET-OMat) where that lies near the starting structure, and from the starting structure too where the guess goes far. A few collinear magnetic orders are tried wherever a moment survives, and the relaxation keeps the starting symmetry unless such an order lowers it. All this is at 0 K, for perfectly ordered crystals, without zero-point energy, spin–orbit coupling, a Hubbard U or long-range dispersion forces. Here r²SCAN relaxes each crystal first and searches its magnetic orders. r²SCANh then relaxes it again on a coarser k-mesh, and its energy is corrected to the usual mesh by the change that r²SCAN shows between the two. That leaves an error of about 2 meV per atom in an insulator, and up to 20 in a metal. Where both functionals give a crystal no moments and a gap of over 0.15 eV, and r²SCAN shows that the coarser mesh displaces its structure, that is corrected in the same way.", "caveats": ["Elemental Ni's magnetic order and energy are in doubt, since its d orbitals have several states. In our tests in HSE06, a ferromagnet of lower symmetry lay 0.05 eV per atom below the cubic one that was compared."]}, "notes": ["r²SCANh began from r²SCAN's result, and ran on a coarser k-mesh. Its energy is corrected to the usual mesh by the change that r²SCAN shows between the two, which in a metal leaves it uncertain by 5 to 20 meV per atom.", "Elemental Ni's magnetic order and energy are in doubt, since its d orbitals have several states. In our tests in HSE06, a ferromagnet of lower symmetry lay 0.05 eV per atom below the cubic one that was compared."], "structure": {"cell": {"a": 12.138, "b": 4.012, "c": 5.213, "beta": 105.15}, "sites": [["Ni", "2a", 0, 0, 0], ["Ni", "4i", 0.2155, 0, 0.3358], ["Sn", "4i", 0.172, 0, 0.8122], ["Sn", "4i", 0.4269, 0, 0.6857]], "relaxed_in": "r²SCANh", "starting_structure": "a measured one from the Crystallography Open Database", "before_relaxation": {"space_group": "C2/m", "cell": {"a": 12.214, "b": 4.06, "c": 5.219, "beta": 105}, "sites": [["Ni", "2a", 0, 0, 0], ["Ni", "4i", 0.2147, 0, 0.3369], ["Sn", "4i", 0.1718, 0, 0.8123], ["Sn", "4i", 0.4286, 0, 0.6864]]}}, "values": {"volume_Å3_per_atom": 17.5, "density_g_per_cm3": 8.82, "formation_energy_eV_per_atom": -0.19, "band_gap_eV": 0.0, "magnetic_order": "none"}, "measured": ["Measured at an unlisted temperature: a = 12.214 Å, b = 4.060 Å, c = 5.219 Å and β = 105.00° (Jeitschko and Jaberg, Acta Crystallographica B 38, 598, 1982; COD 2106093). The relaxed volume is 2.0% smaller. In the measured cell, the relaxed fractional coordinates put every atom within 0.02 Å of its measured place."], "notes_on_the_results": {"notes": ["Relaxed Ni₃Sn₄: space group C2/m, 7 atoms in the primitive cell, 17.50 Å³ per atom, 8.82 g/cm³", "Neighbours: Ni1 has 6 Sn (2 at 2.53 and 4 at 2.60 Å) and 2 Ni at 2.74 Å. Ni2 has 3 Ni (2 at 2.63 and 1 at 2.74 Å) and 7 Sn at 2.63 to 2.73 Å. Sn1 has 5 Ni at 2.53 to 2.67 Å and 5 Sn (2 at 3.08, 2 at 3.25 and 1 at 3.33 Å). Sn2 has 5 Ni (2 at 2.60, 2 at 2.63 and 1 at 2.73 Å) and 5 Sn at 2.95 to 3.33 Å.", "Formation energy: −0.190 eV per atom, from ferromagnetic fcc Ni (space group Fm-3m) and grey Sn (space group Fd-3m).", "Magnetism: no moments. No lower state with moments came from a search in r²SCAN, or from a start with high spins in r²SCANh.", "r²SCAN had relaxed the crystal to 17.74 Å³ per atom.", "Band gap (r²SCANh): none, so it is a metal."]}, "run_times": {"this_calculation": ["r²SCAN single point, 5 runs (7 atoms): from 6 s (100 k-points) to 36 s (280 k-points, spin-polarised, light settings) on 4 vCPUs (Intel Xeon), summing to 2.0 min.", "r²SCAN single point, 2 runs (7 atoms, 768 k-points): 5 to 6 s each on 16 vCPUs (AMD EPYC).", "r²SCAN relaxation (7 atoms, 315 k-points, 5 steps): 7 s on 16 vCPUs (AMD EPYC).", "r²SCANh single point, 3 runs (7 atoms, 100 k-points): from 75 s to 79 s (both of those: spin-polarised) on 16 vCPUs, summing to 3.8 min.", "r²SCANh relaxation (7 atoms, 100 k-points, 5 steps): 4.8 min on 16 vCPUs (Intel Xeon).", "Together these used 2.5 vCPU-hours."]}}